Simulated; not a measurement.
{"formula": "V5MoMn4", "space_group": "P4/mmm", "property": "magnetocrystalline anisotropy and orbital moments", "method": {"name": "r²SCAN with spin–orbit coupling, in the projected form, by second variation, summed by tetrahedra", "program": "dft", "known_error": "On 20 ferromagnetic metals in our tests, given their measured structures and orders, it had the measured easy direction for 16 and the anisotropy constant within a factor of two for 10, but another order can reverse its sign. r²SCAN has no unique form for spins that can tilt. On 60 random magnets with small cells, in the DFT code but with smearing, older PAW data and coarser k-meshes, the spin–orbit part in its multicollinear form, which we trust less, differed from the projected form's by a median of 21%, and had the other sign for 6. In the projected form, second variation came within 10% of self-consistent runs for 56 of the 58 of those that had both."}, "notes": ["The anisotropy is for 0 K, and includes the dipolar energy. We haven't tested the orbital moments against measurements.", "The remaining notes are on the crystal's structure and ground state.", "r²SCAN can give a metal moments that are too large, or that the real one lacks, and can choose the wrong order.", "r²SCAN's large moments on V made several metals' volumes over 5% too large in our tests."], "values": {"anisotropy_constant_MJ_per_m3": -0.26, "anisotropy_energy_meV_per_magnetic_atom": -0.024, "easy_plane_at_right_angles_to": "c", "direction_is_clear_of_the_k_point_error": true, "orbital_moments_μB": {"spins along c": {"V1": -0.024, "V2": -0.024, "V3": -0.023, "Mn1": 0.01, "Mn2": 0.011}, "spins along a": {"V1": -0.024, "V2": -0.024, "V3": -0.024, "Mn1": 0.01, "Mn2": 0.011}}}, "structure": {"cell": {"a": 3.004, "c": 14.924}, "sites": [["V", "1a", 0, 0, 0], ["V", "2g", 0, 0, 0.199], ["V", "2g", 0, 0, 0.398], ["Mo", "1d", 0.5, 0.5, 0.5], ["Mn", "2h", 0.5, 0.5, 0.0989], ["Mn", "2h", 0.5, 0.5, 0.2956]], "relaxed_in": "r²SCAN", "starting_structure": "a calculated one from the Alexandria database"}, "ground_state": {"method": "r²SCAN", "program": "dft", "energy_above_hull_meV_per_atom": 16, "magnetic_order": "antiferromagnetic"}, "notes_on_the_results": {"notes": ["In the calculated order, spins are opposed in all of the Mn2–V2 pairs at 2.57 Å and in all of the Mn1–V1 pairs at 2.59 Å. An element's sites are numbered as they come in the structure. The real crystal's pattern can be another.", "Spin–orbit coupling is added to the collinear state by second variation. In r²SCAN the spin moments within atomic spheres are V1 ±2.03, V2 ±2.00, V3 ±1.24, Mn1 ±2.73, Mn2 ±2.70 μB. The magnetic atoms are taken to be those of V1, V2, V3, Mn1 and Mn2.", "The spins lie in the plane at right angles to c. Along c they cost 0.0244 meV per magnetic atom more, so K = −0.261 MJ/m³, to within about 0.014 from the k-points and how they are summed.", "In meV per magnetic atom, the energy along a less that along c is made of −0.0211 from spin–orbit coupling in second variation with smearing, −0.0011 from removing the smearing and −0.0022 from the dipolar fields between the atoms (without a sample's shape). Half the change in each element's spin–orbit energy is V −0.0059, Mo −0.0097, Mn −0.0057. That splits what two elements cause together equally between them, and would add up to the first part if second order were exact.", "Orbital moments are means over a site's atoms, projected on orthogonalised (Löwdin) atomic orbitals, in second variation, and positive where parallel to the atom's spin.", "The dipolar part is summed over the spin density of the run without spin–orbit coupling. It leaves out each atom's field on itself, taking an atom to be all the points that lie nearest to it. With touching spheres as the atoms, it would be −0.0015 meV per magnetic atom, in place of −0.0022.", "In its projected form, r²SCAN sees the spin density only along the direction that is being tested, so a tilt of the spins away from that direction has no exchange field.", "The finest k-mesh has 1,296 points. The directions' energies are summed on it by tetrahedra, which have no smearing but converge more slowly with the k-mesh. The density, the spin and orbital moments and the elements' shares have a Gaussian smearing of 0.1 eV. The PAW data and the cutoff, of 528 eV, are the defaults of the DFT code."]}, "run_times": {"this_property": ["r²SCAN single point (20 atoms, 162 k-points, spin-polarised): 34 s on 8 vCPUs (Intel Xeon).", "NumPy and SciPy, dipolar sum over the spin density: 10 s on 8 vCPUs (Intel Xeon).", "r²SCAN single point with force-theorem magnetic anisotropy, continued from the converged state, 2 runs (20 atoms, 162 k-points, spin-polarised): 1.7 min and 5.8 min (1,296-point k-mesh for the non-self-consistent bands) on 8 vCPUs (Intel Xeon).", "Together these used 66 vCPU-minutes."]}}